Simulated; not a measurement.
{"material": "ScP on AlGaN₂(10-10)", "family": "contacts to nitride semiconductors", "design": {"semiconductor": "AlGaN2", "face": "(10-10)", "contact": "ScP"}, "name": "ScP on AlGaN₂(10-10)", "semiconductor": "AlGaN2", "semiconductor_face": "(10-10)", "contact": "ScP", "contact_structure": "relaxed from COD 2310238", "contact_space_group": "Fm-3m", "spin": "none, so any magnetic order is left out", "terminating_element": null, "segregated_element": null, "method": "Periodic cells of alternating semiconductor and contact, each with two interfaces and its own orientation of the contact, which takes the strain. The learned potential PET-MAD chose each cell's endings and arrangement. Our DFT code then relaxed all but the semiconductor's middle in r²SCAN (PAW, 480 eV). A barrier joins r²SCAN's Fermi level to the bulk's HSE06 band edges through the electrostatic potential in that middle, with spin–orbit coupling in the valence edge. It is the named face's, and the interface energy is the mean of that face's and the opposite one's. The interface energy is against the bulk semiconductor and the strained contact, whose strain energy is the learned potential's, at the chemical potentials given, which are in the middle of any range that is left free, and against the pure element for any added atoms. That with no reservoir has each cell at the potentials that favour it least, of those that the two crystals allow with the difference between the two mixed elements held as given. A relaxation has settled once its forces are under 0.12 eV/Å and the next step promises under 0.03 eV, or once they are under 0.35 eV/Å and two steps have gained under 0.03 eV.", "check_against_measurements": {"summary": "This method failed its comparison with measurements on such contacts. Against published electron barriers of 13 contacts on GaN and AlN, it was 1.16 eV off (root mean square), though studies of n-type and p-type layers differ by more than that among themselves. Within one study, the difference between two contacts was 1.00 eV off, which is worse than the 0.42 eV of predicting none. AlGaN₂, BN, most compounds and interface energies are unchecked. That comparison came before the search was made to favour stoichiometric faces, and a rerun of most of its cases was still worse than predicting none. The calculated gaps of GaN and AlN are 3.15 and 5.61 eV, against a measured 3.43 (Liu et al., MRS Proceedings) and 6.02 (Physical Review B 82, 075208, 2010). So these values are this method's, and aren't known to be a real contact's.", "properties": {}}, "notes": ["this face is nonpolar, but the ordered crystal's two sides differ, so the barrier is one side's, and is rough, as the potential's slope in the semiconductor's middle is followed in a straight line to the face", "every interface is clean and at 0 K; the search lets the outer 3 to 4 Å of each crystal mix, which for a reactive metal can take up most or all of the contact, as that may be only 11 Å thick", "the search is short and can miss the lowest arrangement, and the barriers have no image lowering or band bending", "the k-mesh is shifted to leave out the zone's centre, so states at a band's very edge aren't sampled; a negative barrier means that the Fermi level lies in the band, and its size is rough", "VASP supplied the band edges' small steps from the k-mesh to the true extrema, and the spin–orbit shift", "the two mixed elements' chemical potentials differ as the energies of formation of AlN and GaN do, or as nearly as the contact allows", "in choosing the cells, any more or less N than a stoichiometric face has was priced at whichever end of the semiconductor's range of chemical potentials favours it least", "AlGaN₂ is an ordered crystal, which stands for the alloy with equal parts"], "electron_barrier_eV": 2.25, "hole_barrier_eV": 1.93, "hse06_band_gap_eV": 4.18, "interface_energy_J_per_m2": 1.55, "interface_energy_with_no_reservoir_J_per_m2": 2.38, "values_are": "means over the cells", "cells_without_a_result": 0, "barrier_standard_error_eV": 0.22, "barrier_standard_error_is": "from these cells' scatter", "chemical_potentials_against_the_elements_eV": {"Al": -2.6, "Ga": -0.65, "N": -0.65, "Sc": -1.71, "P": -1.71}, "cells": [{"contact_face": "(311)", "contact_strains_percent": [-3.4, -5.6], "area_angstrom2": 64.1, "formula": "Al36Ga39N76P21Sc26", "electron_barrier_eV": 2.47, "hole_barrier_eV": 1.71, "interface_energy_J_per_m2": 1.53, "rough_electron_barrier_at_the_opposite_face_eV": 2.0, "k_mesh": [4, 4, 1], "largest_force_eV_per_angstrom": 0.087, "relaxation_settled": true, "thickest_mixed_layer_angstrom": 1.0, "contact_atoms": 47, "contact_atoms_over_3.6_angstrom_from_the_semiconductors": 31, "structure_from_the_learned_potential": {"lattice_angstrom": [[-6.291, 0.0, 0.0], [-3.145, -10.195, 0.0], [1.84, 3.735, 39.869]], "species": ["Sc", "Sc", "Sc", "P", "P", "P", "Sc", "Sc", "Sc", "P", "P", "P", "Sc", "Sc", "Sc", "Ga", "Sc", "Ga", "Sc", "N", "Ga", "N", "N", "Ga", "N", "N", "Al", "Al", "N", "N", "Al", "Al", "N", "N", "Ga", "N", "Ga", "N", "N", "Ga", "Ga", "Al", "Al", "N", "N", "Al", "Al", "N", "N", "N", "N", "N", "N", "Ga", "Ga", "Ga", "Ga", "Al", "N", "Al", "N", "Al", "N", "Al", "N", "Ga", "N", "Ga", "N", "Ga", "N", "Ga", "N", "Al", "N", "Al", "N", "Al", "N", "Al", "N", "Ga", "N", "Ga", "N", "Ga", "N", "Ga", "N", "Al", "N", "Al", "N", "Al", "N", "Al", "N", "Ga", "N", "Ga", "N", "Ga", "N", "Ga", "N", "Al", "N", "Al", "N", "Al", "N", "Al", "N", "Ga", "N", "Ga", "N", "Ga", "N", "Ga", "N", "Al", "N", "Al", "N", "Al", "N", "Al", "N", "Ga", "N", "Ga", "N", "Ga", "N", "Ga", "N", "Al", "Al", "Al", "Al", "N", "N", "N", "N", "N", "N", "Ga", "N", "N", "Ga", "Ga", "Ga", "Al", "Al", "N", "N", "Al", "N", "Al", "N", "Ga", "N", "N", "N", "Ga", "N", "Ga", "Sc", "Sc", "Sc", "P", "P", "P", "Sc", "Sc", "Sc", "P", "P", "P", "Sc", "Sc", "Sc", "P", "P", "P", "Sc", "Sc", "Sc", "P", "P", "P", "Sc", "Sc", "Sc", "P", "P", "P"], "cartesian_positions_angstrom": [[-2.683, -4.108, -18.8], [-3.777, -0.659, -18.771], [-7.926, -7.466, -18.589], [-4.83, -2.863, -18.01], [-3.704, -6.229, -17.86], [-8.941, -9.622, -17.676], [-0.67, -1.623, -17.299], [-4.823, -8.362, -17.171], [-5.83, -5.067, -17.103], [-1.622, -3.766, -16.373], [-2.73, -0.348, -16.324], [-6.788, -7.197, -15.91], [-3.714, -2.589, -15.766], [-7.745, -9.442, -14.648], [-1.811, -5.315, -14.356], [-4.815, -4.652, -14.285], [-1.626, -0.227, -14.032], [-6.331, -2.568, -13.349], [-6.004, -7.29, -13.254], [-3.061, -9.582, -13.246], [-3.026, -7.586, -13.198], [-6.391, -4.931, -13.166], [-6.277, -9.395, -13.171], [-3.014, -2.541, -13.122], [-3.207, -4.475, -13.084], [-6.274, -1.915, -11.447], [-6.242, 0.005, -11.407], [-6.302, -10.106, -11.376], [-3.135, -1.828, -11.349], [-3.172, -6.994, -11.34], [-3.182, -5.092, -11.313], [-6.318, -5.116, -11.283], [-6.276, -6.998, -11.257], [-4.686, -9.636, -10.474], [-4.718, -2.546, -10.466], [-7.867, -9.614, -10.45], [-1.552, -2.538, -10.459], [-1.6, -4.504, -10.431], [-4.743, -4.504, -10.423], [-7.869, -7.657, -10.42], [-4.707, -7.682, -10.386], [-1.561, -0.004, -8.634], [-4.717, 0.001, -8.626], [-4.721, -1.889, -8.65], [-1.563, -1.892, -8.646], [-7.874, -5.088, -8.606], [-4.725, -5.09, -8.602], [-7.875, -6.985, -8.617], [-4.711, -6.987, -8.603], [-6.285, -9.618, -7.734], [-3.142, -9.619, -7.723], [-6.299, -4.518, -7.713], [-3.153, -4.513, -7.713], [-3.144, -2.55, -7.728], [-6.287, -2.554, -7.719], [-6.295, -7.652, -7.71], [-3.143, -7.655, -7.696], [-3.146, -5.087, -5.892], [-3.145, -6.982, -5.897], [-6.292, -5.09, -5.892], [-6.292, -6.985, -5.905], [-3.145, -10.189, -5.898], [-6.29, -1.888, -5.911], [-6.289, -10.187, -5.902], [-3.145, -1.887, -5.916], [-4.718, -7.645, -4.994], [-4.718, -9.611, -4.994], [-7.864, -7.645, -4.994], [-7.864, -9.611, -4.994], [-1.573, -2.548, -4.994], [-1.573, -4.514, -4.994], [-4.718, -2.548, -4.994], [-4.718, -4.514, -4.994], [-1.573, -5.086, -3.178], [-7.864, -6.978, -3.178], [-4.718, -5.086, -3.178], [-4.718, -6.978, -3.178], [-7.864, -10.184, -3.178], [-4.718, -1.881, -3.178], [-4.718, -10.184, -3.178], [-1.573, -1.881, -3.178], [-3.145, -7.645, -2.27], [-3.145, -9.611, -2.27], [-6.291, -7.645, -2.27], [-6.291, -9.611, -2.27], [-6.291, -2.548, -2.27], [-6.291, -4.514, -2.27], [-3.145, -2.548, -2.27], [-3.145, -4.514, -2.27], [-6.291, -5.086, -0.454], [-6.291, -6.978, -0.454], [-3.145, -5.086, -0.454], [-3.145, -6.978, -0.454], [-6.291, -10.184, -0.454], [-3.145, -1.881, -0.454], [-3.145, -10.184, -0.454], [-6.291, -1.881, -0.454], [-7.864, -7.645, 0.454], [-7.864, -9.611, 0.454], [-4.718, -7.645, 0.454], [-4.718, -9.611, 0.454], [-4.718, -2.548, 0.454], [-4.718, -4.514, 0.454], [-1.573, -2.548, 0.454], [-1.573, -4.514, 0.454], [-4.718, -5.086, 2.27], [-4.718, -6.978, 2.27], [-1.573, -5.086, 2.27], [-7.864, -6.978, 2.27], [-4.718, -10.184, 2.27], [-1.573, -1.881, 2.27], [-7.864, -10.184, 2.27], [-4.718, -1.881, 2.27], [-6.291, -7.645, 3.178], [-6.291, -9.611, 3.178], [-3.145, -7.645, 3.178], [-3.145, -9.611, 3.178], [-3.145, -2.548, 3.178], [-3.145, -4.514, 3.178], [-6.291, -2.548, 3.178], [-6.291, -4.514, 3.178], [-3.145, -5.086, 4.994], [-3.145, -6.978, 4.994], [-6.291, -5.086, 4.994], [-6.291, -6.978, 4.994], [-3.145, -10.184, 4.994], [-6.291, -1.881, 4.994], [-6.291, -10.184, 4.994], [-3.145, -1.881, 4.994], [-4.719, -7.641, 5.894], [-4.711, -9.604, 5.891], [-7.864, -7.643, 5.901], [-7.868, -9.607, 5.902], [-1.569, -2.546, 5.905], [-1.577, -4.511, 5.898], [-4.722, -2.54, 5.91], [-4.714, -4.505, 5.894], [-1.547, 0.012, 7.69], [-4.709, -5.068, 7.699], [-7.874, -5.079, 7.707], [-4.725, 0.015, 7.709], [-4.726, -6.967, 7.719], [-1.568, -1.88, 7.736], [-4.726, -1.881, 7.746], [-7.872, -6.979, 7.734], [-6.292, -4.478, 8.556], [-6.266, -9.595, 8.544], [-3.141, -2.58, 8.619], [-3.146, -4.528, 8.633], [-3.148, -9.614, 8.648], [-3.169, -7.647, 8.615], [-6.287, -7.638, 8.614], [-6.303, -2.513, 8.694], [-3.112, -0.04, 10.283], [-6.255, -5.012, 10.335], [-3.14, -1.915, 10.434], [-3.187, -6.955, 10.46], [-6.262, 0.019, 10.506], [-6.29, -6.928, 10.48], [-3.159, -5.041, 10.505], [-6.323, -1.861, 10.591], [-7.909, -7.718, 11.187], [-7.744, -9.59, 11.188], [-1.501, -4.534, 11.289], [-4.771, -4.455, 11.298], [-4.713, -2.562, 11.361], [-4.762, -9.611, 11.352], [-4.707, -7.566, 11.443], [-1.687, -2.508, 11.762], [-6.179, -9.369, 12.912], [-7.07, -5.527, 13.027], [-3.892, -1.407, 13.593], [-8.095, -7.824, 13.678], [-2.782, -4.488, 13.989], [-3.857, -6.684, 14.609], [-5.912, 0.029, 14.564], [-4.839, -3.373, 14.793], [-4.931, -8.948, 15.274], [-6.992, -2.117, 15.334], [-5.965, -5.516, 15.43], [-2.814, -0.925, 16.134], [-7.025, -7.693, 16.171], [-1.754, -4.271, 16.306], [-8.096, -9.872, 16.957], [-3.872, -3.05, 17.14], [-2.842, -6.475, 17.068], [-6.02, -1.844, 17.845], [-4.955, -5.243, 17.901], [-3.942, -8.646, 17.783], [-6.048, -7.418, 18.652], [-1.851, -0.62, 18.623], [-7.04, -4.013, 18.775], [-7.121, -9.605, 19.416], [-2.873, -2.783, 19.552], [-8.141, -6.179, 19.518], [-3.98, -4.954, 20.353], [-2.956, -8.362, 20.239], [-5.01, -1.584, 20.329]]}, "structure_relaxed_in_r2scan": {"lattice_angstrom": [[-6.291, 0.0, 0.0], [-3.145, -10.195, 0.0], [1.944, 3.755, 39.868]], "species": ["Sc", "Sc", "Sc", "P", "P", "P", "Sc", "Sc", "Sc", "P", "P", "P", "Sc", "Sc", "Sc", "Ga", "Sc", "Ga", "Sc", "N", "Ga", "N", "N", "Ga", "N", "N", "Al", "Al", "N", "N", "Al", "Al", "N", "N", "Ga", "N", "Ga", "N", "N", "Ga", "Ga", "Al", "Al", "N", "N", "Al", "Al", "N", "N", "N", "N", "N", "N", "Ga", "Ga", "Ga", "Ga", "Al", "N", "Al", "N", "Al", "N", "Al", "N", "Ga", "N", "Ga", "N", "Ga", "N", "Ga", "N", "Al", "N", "Al", "N", "Al", "N", "Al", "N", "Ga", "N", "Ga", "N", "Ga", "N", "Ga", "N", "Al", "N", "Al", "N", "Al", "N", "Al", "N", "Ga", "N", "Ga", "N", "Ga", "N", "Ga", "N", "Al", "N", "Al", "N", "Al", "N", "Al", "N", "Ga", "N", "Ga", "N", "Ga", "N", "Ga", "N", "Al", "N", "Al", "N", "Al", "N", "Al", "N", "Ga", "N", "Ga", "N", "Ga", "N", "Ga", "N", "Al", "Al", "Al", "Al", "N", "N", "N", "N", "N", "N", "Ga", "N", "N", "Ga", "Ga", "Ga", "Al", "Al", "N", "N", "Al", "N", "Al", "N", "Ga", "N", "N", "N", "Ga", "N", "Ga", "Sc", "Sc", "Sc", "P", "P", "P", "Sc", "Sc", "Sc", "P", "P", "P", "Sc", "Sc", "Sc", "P", "P", "P", "Sc", "Sc", "Sc", "P", "P", "P", "Sc", "Sc", "Sc", "P", "P", "P"], "cartesian_positions_angstrom": [[-2.747, -4.142, -18.819], [-3.837, -0.696, -18.773], [-7.989, -7.5, -18.606], [-4.875, -2.891, -17.983], [-3.764, -6.282, -17.885], [-8.976, -9.65, -17.618], [-0.728, -1.65, -17.32], [-4.886, -8.411, -17.176], [-5.864, -5.114, -17.123], [-1.651, -3.8, -16.373], [-2.791, -0.408, -16.292], [-6.815, -7.197, -15.917], [-3.756, -2.68, -15.728], [-7.794, -9.4, -14.658], [-1.749, -5.285, -14.362], [-4.669, -5.005, -14.26], [-1.633, -0.25, -14.03], [-6.137, -2.728, -13.386], [-6.074, -7.363, -13.242], [-3.12, -9.519, -13.255], [-3.04, -7.505, -13.198], [-6.336, -4.807, -13.151], [-6.304, -9.43, -13.165], [-3.05, -2.55, -13.104], [-3.138, -4.448, -13.041], [-6.279, -1.912, -11.507], [-6.254, 0.025, -11.438], [-6.31, -10.106, -11.366], [-3.129, -1.819, -11.338], [-3.159, -6.972, -11.305], [-3.158, -5.083, -11.291], [-6.305, -5.101, -11.284], [-6.277, -6.978, -11.251], [-4.69, -9.624, -10.472], [-4.724, -2.534, -10.474], [-7.879, -9.603, -10.451], [-1.54, -2.532, -10.473], [-1.578, -4.491, -10.409], [-4.731, -4.488, -10.41], [-7.871, -7.644, -10.422], [-4.7, -7.667, -10.397], [-1.561, 0.006, -8.644], [-4.722, 0.012, -8.634], [-4.724, -1.88, -8.655], [-1.557, -1.885, -8.652], [-7.865, -5.082, -8.601], [-4.721, -5.083, -8.602], [-7.869, -6.98, -8.607], [-4.712, -6.981, -8.598], [-6.286, -9.613, -7.735], [-3.144, -9.61, -7.721], [-6.292, -4.509, -7.703], [-3.148, -4.504, -7.708], [-3.141, -2.544, -7.738], [-6.286, -2.549, -7.721], [-6.292, -7.648, -7.71], [-3.143, -7.648, -7.698], [-3.146, -5.085, -5.894], [-3.145, -6.979, -5.894], [-6.291, -5.089, -5.892], [-6.291, -6.984, -5.9], [-3.146, -10.186, -5.901], [-6.29, -1.885, -5.909], [-6.29, -10.185, -5.907], [-3.145, -1.886, -5.918], [-4.718, -7.645, -4.994], [-4.718, -9.611, -4.994], [-7.864, -7.645, -4.994], [-7.864, -9.611, -4.994], [-1.573, -2.548, -4.994], [-1.573, -4.514, -4.994], [-4.718, -2.548, -4.994], [-4.718, -4.514, -4.994], [-1.573, -5.086, -3.178], [-7.864, -6.978, -3.178], [-4.718, -5.086, -3.178], [-4.718, -6.978, -3.178], [-7.864, -10.184, -3.178], [-4.718, -1.881, -3.178], [-4.718, -10.184, -3.178], [-1.573, -1.881, -3.178], [-3.145, -7.645, -2.27], [-3.145, -9.611, -2.27], [-6.291, -7.645, -2.27], [-6.291, -9.611, -2.27], [-6.291, -2.548, -2.27], [-6.291, -4.514, -2.27], [-3.145, -2.548, -2.27], [-3.145, -4.514, -2.27], [-6.291, -5.086, -0.454], [-6.291, -6.978, -0.454], [-3.145, -5.086, -0.454], [-3.145, -6.978, -0.454], [-6.291, -10.184, -0.454], [-3.145, -1.881, -0.454], [-3.145, -10.184, -0.454], [-6.291, -1.881, -0.454], [-7.864, -7.645, 0.454], [-7.864, -9.611, 0.454], [-4.718, -7.645, 0.454], [-4.718, -9.611, 0.454], [-4.718, -2.548, 0.454], [-4.718, -4.514, 0.454], [-1.573, -2.548, 0.454], [-1.573, -4.514, 0.454], [-4.718, -5.086, 2.27], [-4.718, -6.978, 2.27], [-1.573, -5.086, 2.27], [-7.864, -6.978, 2.27], [-4.718, -10.184, 2.27], [-1.573, -1.881, 2.27], [-7.864, -10.184, 2.27], [-4.718, -1.881, 2.27], [-6.291, -7.645, 3.178], [-6.291, -9.611, 3.178], [-3.145, -7.645, 3.178], [-3.145, -9.611, 3.178], [-3.145, -2.548, 3.178], [-3.145, -4.514, 3.178], [-6.291, -2.548, 3.178], [-6.291, -4.514, 3.178], [-3.145, -5.086, 4.994], [-3.145, -6.978, 4.994], [-6.291, -5.086, 4.994], [-6.291, -6.978, 4.994], [-3.145, -10.184, 4.994], [-6.291, -1.881, 4.994], [-6.291, -10.184, 4.994], [-3.145, -1.881, 4.994], [-4.72, -7.642, 5.902], [-4.712, -9.602, 5.885], [-7.865, -7.643, 5.911], [-7.868, -9.605, 5.895], [-1.569, -2.548, 5.908], [-1.578, -4.51, 5.892], [-4.723, -2.541, 5.914], [-4.714, -4.504, 5.887], [-1.554, 0.017, 7.69], [-4.713, -5.069, 7.698], [-7.881, -5.082, 7.706], [-4.727, 0.021, 7.71], [-4.736, -6.966, 7.722], [-1.572, -1.875, 7.73], [-4.728, -1.875, 7.74], [-7.878, -6.981, 7.74], [-6.296, -4.467, 8.535], [-6.27, -9.588, 8.541], [-3.143, -2.582, 8.617], [-3.152, -4.526, 8.626], [-3.153, -9.606, 8.634], [-3.181, -7.642, 8.635], [-6.292, -7.634, 8.644], [-6.306, -2.508, 8.686], [-3.114, -0.044, 10.285], [-6.275, -4.994, 10.312], [-3.142, -1.921, 10.42], [-3.201, -6.953, 10.468], [-6.279, 0.03, 10.496], [-6.313, -6.904, 10.491], [-3.163, -5.043, 10.507], [-6.328, -1.857, 10.57], [-7.922, -7.728, 11.19], [-7.753, -9.6, 11.174], [-1.51, -4.506, 11.271], [-4.79, -4.461, 11.289], [-4.718, -2.566, 11.35], [-4.765, -9.62, 11.332], [-4.712, -7.493, 11.545], [-1.688, -2.496, 11.751], [-6.131, -9.366, 12.886], [-6.97, -5.585, 12.951], [-3.864, -1.41, 13.579], [-8.06, -7.839, 13.679], [-2.715, -4.521, 13.959], [-3.841, -6.71, 14.562], [-5.881, 0.01, 14.555], [-4.775, -3.394, 14.775], [-4.898, -8.964, 15.273], [-6.953, -2.135, 15.304], [-5.932, -5.522, 15.4], [-2.771, -0.939, 16.114], [-6.994, -7.711, 16.15], [-1.708, -4.291, 16.278], [-8.054, -9.89, 16.948], [-3.826, -3.066, 17.127], [-2.815, -6.491, 17.038], [-5.977, -1.866, 17.824], [-4.921, -5.253, 17.879], [-3.903, -8.662, 17.759], [-6.006, -7.429, 18.647], [-1.808, -0.636, 18.619], [-6.999, -4.03, 18.754], [-7.08, -9.62, 19.405], [-2.835, -2.801, 19.534], [-8.116, -6.197, 19.464], [-3.933, -4.973, 20.349], [-2.911, -8.373, 20.228], [-4.967, -1.588, 20.323]]}}, {"contact_face": "(311)", "contact_strains_percent": [-3.4, -5.6], "area_angstrom2": 64.1, "formula": "Al36Ga40N77P21Sc23", "electron_barrier_eV": 2.04, "hole_barrier_eV": 2.15, "interface_energy_J_per_m2": 1.58, "rough_electron_barrier_at_the_opposite_face_eV": 1.01, "k_mesh": [4, 4, 1], "largest_force_eV_per_angstrom": 0.077, "relaxation_settled": true, "thickest_mixed_layer_angstrom": 1.0, "contact_atoms": 44, "contact_atoms_over_3.6_angstrom_from_the_semiconductors": 24, "structure_from_the_learned_potential": {"lattice_angstrom": [[-6.291, 0.0, 0.0], [-3.145, -10.195, 0.0], [0.184, -4.777, 38.912]], "species": ["Sc", "Sc", "Sc", "P", "P", "P", "Sc", "Sc", "P", "P", "Sc", "Sc", "Sc", "P", "N", "N", "N", "Ga", "Ga", "N", "Ga", "N", "Ga", "Al", "N", "Al", "N", "N", "N", "Al", "Al", "N", "N", "N", "N", "Ga", "Ga", "Ga", "Ga", "Al", "Al", "Al", "N", "N", "N", "N", "Al", "N", "N", "N", "N", "Ga", "Ga", "Ga", "Ga", "Al", "N", "Al", "N", "Al", "N", "Al", "N", "Ga", "N", "Ga", "N", "Ga", "N", "Ga", "N", "Al", "N", "Al", "N", "Al", "N", "Al", "N", "Ga", "N", "Ga", "N", "Ga", "N", "Ga", "N", "Al", "N", "Al", "N", "Al", "N", "Al", "N", "Ga", "N", "Ga", "N", "Ga", "N", "Ga", "N", "Al", "N", "Al", "N", "Al", "N", "Al", "N", "Ga", "N", "Ga", "N", "Ga", "N", "Ga", "N", "Al", "N", "Al", "N", "Al", "N", "Al", "N", "Ga", "N", "Ga", "N", "Ga", "N", "Ga", "N", "Al", "Al", "Al", "Al", "N", "N", "N", "N", "N", "N", "N", "Ga", "Ga", "N", "Ga", "Ga", "Al", "Al", "Al", "N", "N", "Al", "N", "N", "N", "N", "Ga", "N", "Ga", "N", "Ga", "Sc", "Ga", "Sc", "Sc", "P", "P", "P", "Sc", "Sc", "Sc", "P", "P", "P", "Sc", "Sc", "Sc", "P", "P", "P", "Sc", "Sc", "Sc", "P", "P", "P", "Sc", "Sc", "Sc", "P", "P", "P"], "cartesian_positions_angstrom": [[-5.244, -9.587, -17.875], [-1.121, -2.831, -17.601], [-6.379, -6.249, -17.485], [-6.398, -0.646, -16.876], [-5.397, -4.085, -16.489], [-4.404, -7.61, -16.424], [-8.401, -8.766, -16.305], [-4.318, -1.815, -16.012], [-1.774, -2.028, -14.815], [-7.569, -7.004, -14.71], [-4.7, -9.71, -14.519], [-1.607, -4.532, -14.438], [-4.85, -5.395, -14.328], [-7.802, -10.125, -13.977], [-4.771, -1.627, -13.915], [-3.291, -4.552, -13.202], [-9.236, -9.613, -13.184], [-3.222, -7.589, -13.194], [-6.314, -2.49, -13.176], [-6.302, -4.425, -13.155], [-3.28, -2.599, -13.113], [-6.402, -9.669, -13.111], [-6.033, -7.688, -13.096], [-3.162, -5.105, -11.368], [-6.334, -1.88, -11.371], [-6.305, -5.077, -11.36], [-3.1, -7.001, -11.368], [-3.162, -1.922, -11.344], [-6.266, -6.982, -11.345], [-6.266, -0.003, -11.317], [-3.152, -0.043, -11.287], [-4.709, -9.613, -10.476], [-1.591, -4.532, -10.46], [-4.731, -4.533, -10.446], [-7.856, -9.63, -10.425], [-7.839, -7.664, -10.432], [-1.589, -2.58, -10.424], [-4.751, -2.579, -10.422], [-4.687, -7.645, -10.418], [-7.868, -5.099, -8.622], [-1.567, 0.003, -8.614], [-4.721, -5.095, -8.614], [-1.579, -1.889, -8.637], [-7.855, -6.992, -8.635], [-4.73, -1.894, -8.634], [-4.707, -6.99, -8.628], [-4.718, -0.002, -8.597], [-6.297, -4.52, -7.725], [-6.285, -9.617, -7.724], [-3.148, -4.518, -7.724], [-3.146, -9.616, -7.72], [-3.15, -2.556, -7.712], [-6.285, -7.652, -7.71], [-6.3, -2.558, -7.707], [-3.136, -7.652, -7.707], [-3.145, -5.088, -5.894], [-3.144, -6.982, -5.907], [-6.291, -5.09, -5.894], [-6.29, -6.984, -5.909], [-3.146, -10.187, -5.89], [-6.292, -1.885, -5.908], [-6.289, -10.187, -5.892], [-3.147, -1.886, -5.91], [-4.718, -7.645, -4.994], [-4.718, -9.611, -4.994], [-7.864, -7.645, -4.994], [-7.864, -9.611, -4.994], [-1.573, -2.548, -4.994], [-1.573, -4.514, -4.994], [-4.718, -2.548, -4.994], [-4.718, -4.514, -4.994], [-1.573, -5.086, -3.178], [-7.864, -6.978, -3.178], [-4.718, -5.086, -3.178], [-4.718, -6.978, -3.178], [-7.864, -10.184, -3.178], [-4.718, -1.881, -3.178], [-4.718, -10.184, -3.178], [-1.573, -1.881, -3.178], [-3.145, -7.645, -2.27], [-3.145, -9.611, -2.27], [-6.291, -7.645, -2.27], [-6.291, -9.611, -2.27], [-6.291, -2.548, -2.27], [-6.291, -4.514, -2.27], [-3.145, -2.548, -2.27], [-3.145, -4.514, -2.27], [-6.291, -5.086, -0.454], [-6.291, -6.978, -0.454], [-3.145, -5.086, -0.454], [-3.145, -6.978, -0.454], [-6.291, -10.184, -0.454], [-3.145, -1.881, -0.454], [-3.145, -10.184, -0.454], [-6.291, -1.881, -0.454], [-7.864, -7.645, 0.454], [-7.864, -9.611, 0.454], [-4.718, -7.645, 0.454], [-4.718, -9.611, 0.454], [-4.718, -2.548, 0.454], [-4.718, -4.514, 0.454], [-1.573, -2.548, 0.454], [-1.573, -4.514, 0.454], [-4.718, -5.086, 2.27], [-4.718, -6.978, 2.27], [-1.573, -5.086, 2.27], [-7.864, -6.978, 2.27], [-4.718, -10.184, 2.27], [-1.573, -1.881, 2.27], [-7.864, -10.184, 2.27], [-4.718, -1.881, 2.27], [-6.291, -7.645, 3.178], [-6.291, -9.611, 3.178], [-3.145, -7.645, 3.178], [-3.145, -9.611, 3.178], [-3.145, -2.548, 3.178], [-3.145, -4.514, 3.178], [-6.291, -2.548, 3.178], [-6.291, -4.514, 3.178], [-3.145, -5.086, 4.994], [-3.145, -6.978, 4.994], [-6.291, -5.086, 4.994], [-6.291, -6.978, 4.994], [-3.145, -10.184, 4.994], [-6.291, -1.881, 4.994], [-6.291, -10.184, 4.994], [-3.145, -1.881, 4.994], [-4.716, -7.635, 5.901], [-4.721, -9.601, 5.883], [-7.862, -7.648, 5.888], [-7.866, -9.612, 5.901], [-1.576, -2.545, 5.903], [-1.58, -4.506, 5.89], [-4.715, -2.544, 5.912], [-4.71, -4.509, 5.908], [-1.584, 0.011, 7.67], [-7.877, -5.078, 7.682], [-4.731, 0.006, 7.704], [-4.691, -5.071, 7.716], [-7.849, -6.976, 7.715], [-4.703, -6.969, 7.742], [-1.59, -1.879, 7.748], [-4.711, -1.889, 7.762], [-6.306, -4.474, 8.53], [-6.287, -9.62, 8.573], [-3.181, -9.612, 8.577], [-6.286, -7.663, 8.603], [-3.114, -7.646, 8.617], [-3.116, -4.514, 8.666], [-6.305, -2.518, 8.647], [-3.138, -2.56, 8.691], [-6.316, -5.05, 10.266], [-3.153, -0.008, 10.361], [-0.086, 0.017, 10.379], [-3.041, -6.96, 10.459], [-6.282, -6.938, 10.457], [-3.088, -5.071, 10.523], [-6.317, -1.879, 10.53], [-3.151, -1.912, 10.598], [-7.916, -9.564, 11.015], [-4.78, -4.6, 11.206], [-4.645, -7.55, 11.231], [-4.786, -9.511, 11.298], [-4.753, -2.69, 11.373], [-1.459, -4.542, 11.467], [-7.817, -7.639, 11.454], [-1.519, -2.475, 11.806], [-7.691, -9.914, 12.838], [-6.178, -5.29, 12.929], [-5.18, -9.2, 13.402], [-4.215, -6.844, 13.705], [-5.236, -3.137, 13.803], [-0.073, -0.173, 14.191], [-8.437, -8.009, 14.854], [-3.218, -4.578, 14.732], [-4.198, -1.186, 15.074], [-7.329, -5.779, 15.408], [-2.07, -2.422, 15.488], [-6.321, -9.2, 15.809], [-5.244, -7.03, 16.366], [-6.273, -3.623, 16.294], [-1.059, -0.264, 16.579], [-5.249, -1.494, 17.387], [-3.141, -8.255, 17.3], [-4.151, -4.867, 17.129], [-7.332, -9.5, 18.21], [-2.024, -6.093, 17.981], [-3.064, -2.696, 17.968], [-7.226, -3.904, 18.739], [-2.062, -0.54, 19.013], [-6.218, -7.322, 18.892], [-6.233, -1.732, 19.789], [-4.112, -8.573, 19.801], [-5.128, -5.147, 19.582], [-3.042, -6.369, 20.506], [-4.057, -2.958, 20.381], [-8.348, -9.805, 20.758]]}, "structure_relaxed_in_r2scan": {"lattice_angstrom": [[-6.291, 0.0, 0.0], [-3.145, -10.195, 0.0], [0.106, -4.81, 38.905]], "species": ["Sc", "Sc", "Sc", "P", "P", "P", "Sc", "Sc", "P", "P", "Sc", "Sc", "Sc", "P", "N", "N", "N", "Ga", "Ga", "N", "Ga", "N", "Ga", "Al", "N", "Al", "N", "N", "N", "Al", "Al", "N", "N", "N", "N", "Ga", "Ga", "Ga", "Ga", "Al", "Al", "Al", "N", "N", "N", "N", "Al", "N", "N", "N", "N", "Ga", "Ga", "Ga", "Ga", "Al", "N", "Al", "N", "Al", "N", "Al", "N", "Ga", "N", "Ga", "N", "Ga", "N", "Ga", "N", "Al", "N", "Al", "N", "Al", "N", "Al", "N", "Ga", "N", "Ga", "N", "Ga", "N", "Ga", "N", "Al", "N", "Al", "N", "Al", "N", "Al", "N", "Ga", "N", "Ga", "N", "Ga", "N", "Ga", "N", "Al", "N", "Al", "N", "Al", "N", "Al", "N", "Ga", "N", "Ga", "N", "Ga", "N", "Ga", "N", "Al", "N", "Al", "N", "Al", "N", "Al", "N", "Ga", "N", "Ga", "N", "Ga", "N", "Ga", "N", "Al", "Al", "Al", "Al", "N", "N", "N", "N", "N", "N", "N", "Ga", "Ga", "N", "Ga", "Ga", "Al", "Al", "Al", "N", "N", "Al", "N", "N", "N", "N", "Ga", "N", "Ga", "N", "Ga", "Sc", "Ga", "Sc", "Sc", "P", "P", "P", "Sc", "Sc", "Sc", "P", "P", "P", "Sc", "Sc", "Sc", "P", "P", "P", "Sc", "Sc", "Sc", "P", "P", "P", "Sc", "Sc", "Sc", "P", "P", "P"], "cartesian_positions_angstrom": [[-5.244, -9.583, -17.876], [-1.087, -2.831, -17.633], [-6.335, -6.229, -17.531], [-6.39, -0.63, -16.83], [-5.339, -4.072, -16.489], [-4.421, -7.626, -16.344], [-8.356, -8.753, -16.292], [-4.275, -1.803, -16.041], [-1.727, -2.013, -14.804], [-7.587, -6.988, -14.642], [-4.695, -9.691, -14.596], [-1.608, -4.503, -14.459], [-4.849, -5.385, -14.359], [-7.812, -10.098, -13.972], [-4.75, -1.6, -13.911], [-3.295, -4.534, -13.196], [-9.252, -9.591, -13.162], [-3.203, -7.585, -13.193], [-6.294, -2.49, -13.205], [-6.305, -4.429, -13.151], [-3.262, -2.577, -13.135], [-6.404, -9.645, -13.099], [-6.04, -7.69, -13.086], [-3.168, -5.09, -11.387], [-6.326, -1.877, -11.37], [-6.307, -5.068, -11.375], [-3.112, -6.988, -11.349], [-3.156, -1.911, -11.334], [-6.268, -6.975, -11.326], [-6.275, 0.004, -11.331], [-3.15, -0.032, -11.298], [-4.71, -9.605, -10.459], [-1.592, -4.523, -10.454], [-4.734, -4.52, -10.44], [-7.859, -9.621, -10.416], [-7.844, -7.656, -10.44], [-1.582, -2.573, -10.439], [-4.747, -2.569, -10.44], [-4.69, -7.636, -10.421], [-7.87, -5.095, -8.632], [-1.568, 0.006, -8.621], [-4.722, -5.089, -8.624], [-1.577, -1.888, -8.634], [-7.857, -6.99, -8.628], [-4.729, -1.892, -8.633], [-4.708, -6.986, -8.618], [-4.72, 0.002, -8.605], [-6.298, -4.516, -7.722], [-6.286, -9.614, -7.719], [-3.148, -4.515, -7.721], [-3.147, -9.612, -7.714], [-3.15, -2.554, -7.72], [-6.287, -7.65, -7.714], [-6.298, -2.556, -7.714], [-3.136, -7.649, -7.709], [-3.145, -5.088, -5.899], [-3.144, -6.983, -5.904], [-6.292, -5.089, -5.899], [-6.29, -6.984, -5.906], [-3.147, -10.187, -5.894], [-6.292, -1.886, -5.907], [-6.289, -10.188, -5.896], [-3.146, -1.887, -5.91], [-4.718, -7.645, -4.994], [-4.718, -9.611, -4.994], [-7.864, -7.645, -4.994], [-7.864, -9.611, -4.994], [-1.573, -2.548, -4.994], [-1.573, -4.514, -4.994], [-4.718, -2.548, -4.994], [-4.718, -4.514, -4.994], [-1.573, -5.086, -3.178], [-7.864, -6.978, -3.178], [-4.718, -5.086, -3.178], [-4.718, -6.978, -3.178], [-7.864, -10.184, -3.178], [-4.718, -1.881, -3.178], [-4.718, -10.184, -3.178], [-1.573, -1.881, -3.178], [-3.145, -7.645, -2.27], [-3.145, -9.611, -2.27], [-6.291, -7.645, -2.27], [-6.291, -9.611, -2.27], [-6.291, -2.548, -2.27], [-6.291, -4.514, -2.27], [-3.145, -2.548, -2.27], [-3.145, -4.514, -2.27], [-6.291, -5.086, -0.454], [-6.291, -6.978, -0.454], [-3.145, -5.086, -0.454], [-3.145, -6.978, -0.454], [-6.291, -10.184, -0.454], [-3.145, -1.881, -0.454], [-3.145, -10.184, -0.454], [-6.291, -1.881, -0.454], [-7.864, -7.645, 0.454], [-7.864, -9.611, 0.454], [-4.718, -7.645, 0.454], [-4.718, -9.611, 0.454], [-4.718, -2.548, 0.454], [-4.718, -4.514, 0.454], [-1.573, -2.548, 0.454], [-1.573, -4.514, 0.454], [-4.718, -5.086, 2.27], [-4.718, -6.978, 2.27], [-1.573, -5.086, 2.27], [-7.864, -6.978, 2.27], [-4.718, -10.184, 2.27], [-1.573, -1.881, 2.27], [-7.864, -10.184, 2.27], [-4.718, -1.881, 2.27], [-6.291, -7.645, 3.178], [-6.291, -9.611, 3.178], [-3.145, -7.645, 3.178], [-3.145, -9.611, 3.178], [-3.145, -2.548, 3.178], [-3.145, -4.514, 3.178], [-6.291, -2.548, 3.178], [-6.291, -4.514, 3.178], [-3.145, -5.086, 4.994], [-3.145, -6.978, 4.994], [-6.291, -5.086, 4.994], [-6.291, -6.978, 4.994], [-3.145, -10.184, 4.994], [-6.291, -1.881, 4.994], [-6.291, -10.184, 4.994], [-3.145, -1.881, 4.994], [-4.717, -7.634, 5.914], [-4.72, -9.596, 5.872], [-7.861, -7.648, 5.9], [-7.865, -9.608, 5.89], [-1.576, -2.543, 5.914], [-1.579, -4.502, 5.877], [-4.715, -2.543, 5.923], [-4.71, -4.506, 5.896], [-1.583, 0.024, 7.672], [-7.877, -5.071, 7.68], [-4.728, 0.015, 7.708], [-4.691, -5.064, 7.719], [-7.844, -6.97, 7.713], [-4.702, -6.964, 7.741], [-1.586, -1.868, 7.74], [-4.708, -1.88, 7.754], [-6.307, -4.462, 8.512], [-6.285, -9.603, 8.564], [-3.177, -9.599, 8.563], [-6.285, -7.649, 8.634], [-3.111, -7.638, 8.633], [-3.114, -4.501, 8.642], [-6.304, -2.509, 8.656], [-3.133, -2.55, 8.7], [-6.316, -5.028, 10.261], [-3.149, 0.005, 10.366], [-0.082, 0.034, 10.379], [-3.031, -6.944, 10.45], [-6.279, -6.914, 10.467], [-3.085, -5.054, 10.516], [-6.314, -1.863, 10.515], [-3.138, -1.9, 10.57], [-7.91, -9.554, 11.003], [-4.775, -4.577, 11.163], [-4.632, -7.528, 11.248], [-4.779, -9.493, 11.268], [-4.747, -2.68, 11.375], [-1.463, -4.497, 11.429], [-7.814, -7.64, 11.486], [-1.512, -2.451, 11.81], [-7.688, -9.938, 12.831], [-6.22, -5.311, 12.912], [-5.16, -9.222, 13.378], [-4.23, -6.855, 13.69], [-5.248, -3.18, 13.789], [-0.086, -0.246, 14.126], [-8.462, -8.035, 14.867], [-3.235, -4.594, 14.774], [-4.198, -1.222, 15.05], [-7.353, -5.812, 15.393], [-2.089, -2.448, 15.474], [-6.334, -9.231, 15.76], [-5.272, -7.062, 16.374], [-6.299, -3.646, 16.297], [-1.078, -0.284, 16.556], [-5.273, -1.511, 17.352], [-3.17, -8.285, 17.279], [-4.189, -4.894, 17.14], [-7.355, -9.518, 18.168], [-2.062, -6.118, 17.983], [-3.097, -2.719, 17.972], [-7.266, -3.93, 18.748], [-2.092, -0.564, 18.99], [-6.252, -7.349, 18.875], [-6.259, -1.752, 19.722], [-4.147, -8.598, 19.774], [-5.178, -5.174, 19.593], [-3.081, -6.41, 20.492], [-4.111, -2.974, 20.378], [-8.393, -9.847, 20.779]]}}], "notes_on_the_results": {"notes": ["the search could add or remove atoms at the chemical potentials given, as if from a reservoir, and the interface energy includes what that gained; had the two crystals been their only source, with pure elements left over or the alloy's proportions shifted, the same cells would give 2.38 J/m², or less if those elements reacted in turn"]}, "run_times": ["structure search with the learned potential PET-MAD, 2 runs (197 to 198 atoms): 562 to 830 s each on 16 vCPUs (AMD EPYC, Intel Xeon).", "r²SCAN relaxation in our DFT code, 2 runs (197 to 198 atoms): 303 to 456 s each on 16 vCPUs (AMD EPYC, Intel Xeon).", "r²SCAN single point in our DFT code (198 atoms): 1,537 s on 16 vCPUs (Intel Xeon).", "r²SCAN single point in our DFT code (197 atoms): 240 s on 16 vCPUs (Intel Xeon)."]}